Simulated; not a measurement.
{"formula": "ZrNi9Sn2", "space_group": "P4/mmm", "property": "Bader charges", "method": {"name": "r²SCAN, with Bader's analysis of the density", "program": "our DFT code", "known_error": "In our tests on over 100 crystals, our DFT code's and VASP's mean charges of an element differed by 0.01 e in the median, and by about 0.3 e at most, in perchlorates, where our DFT code's match a calculation with all the electrons."}, "notes": ["Sites are numbered by element in the order of the structure's list, and are given only where an element's atoms differ by 0.05 e or more.", "A Bader charge is not an oxidation state: in a salt it's usually smaller, and in an alloy it also counts how the atoms share the space.", "Our own script averages the atoms' charges, and gives any maximum of the density on a bond between two like atoms of a non-metal or metalloid to those atoms.", "Electrons between the atoms, as in an electride, count as an atom's unless the density has a maximum there.", "The values leave out spin–orbit coupling."], "values": {"mean_charges_e": {"Zr": 1.57, "Ni": -0.3, "Sn": 0.56}, "charges_of_unlike_sites_e": {"Ni1": -0.49, "Ni2": -0.19, "Ni3": -0.19, "Ni4": -0.36}, "mean_basin_volumes_Å3": {"Zr": 11.9, "Ni": 12.2, "Sn": 14.8}}, "structure": {"cell": {"a": 3.708, "c": 11.023}, "sites": [["Zr", "1a", 0, 0, 0], ["Ni", "1c", 0.5, 0.5, 0], ["Ni", "2e", 0, 0.5, 0.5], ["Ni", "2h", 0.5, 0.5, 0.3355], ["Ni", "4i", 0, 0.5, 0.1676], ["Sn", "2g", 0, 0, 0.3337]], "relaxed_in": "r²SCAN", "starting_structure": "a calculated one from the Alexandria database"}, "ground_state": {"method": "r²SCAN", "program": "our DFT code", "energy_above_hull_meV_per_atom": 12, "magnetic_order": "none"}, "run_times": {"this_property": ["Our DFT code, r²SCAN single point with Bader charges (12 atoms, 588 k-points): 50 s on 4 vCPUs (AMD EPYC)."]}}